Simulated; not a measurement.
{"formula": "La3HfPd12", "space_group": "P4/mmm", "property": "optical response and colour of a metal", "method": {"name": "r²SCAN", "program": "dft", "known_error": "In our tests on 21 metals, its reflectance near 633 nm missed the measured one by 4 percentage points in the median, but by 19 to 28 in copper, TiN and AuAl₂, and in an earlier test by 38 in VN."}, "notes": ["The spectrum is that of independent particles, without local fields or spin–orbit coupling. The free electrons' damping isn't calculated, but taken as 0.1 eV. The transitions between bands are smeared by 0.1 eV, and their lifetimes, which would smooth peaks and dips, are left out.", "A reflectance is a flat surface's at normal incidence, and the colour is that of its mirror reflection in daylight. They and ε are means over polarisations. The film is free-standing and has that mean ε, and the sunlight is AM1.5G. The sphere is far smaller than the wavelength, and a value for a range is a mean over photon energy.", "r²SCAN misplaces the f levels of La, so the transitions from or to them are unreliable.", "The lowest plasmon is taken as the first energy at which ε₁ rises through zero with an ε₂ under 2, or under 5 if that zero is sharp. The strongest peak of energy loss can lie far higher."], "structure": {"cell": {"a": 4.144, "c": 16.6}, "sites": [["La", "1a", 0, 0, 0], ["La", "2g", 0, 0, 0.2548], ["Hf", "1b", 0, 0, 0.5], ["Pd", "1c", 0.5, 0.5, 0], ["Pd", "1d", 0.5, 0.5, 0.5], ["Pd", "2h", 0.5, 0.5, 0.2583], ["Pd", "4i", 0, 0.5, 0.1286], ["Pd", "4i", 0, 0.5, 0.3877]], "relaxed_in": "r²SCAN", "starting_structure": "a calculated one from the Alexandria database"}, "values": {"unscreened_plasma_energy_of_free_electrons_eV": 3.74, "least_unscreened_plasma_energy_over_polarisations_eV": 3.59, "polarisation_of_plasmon_and_onset": "none, as they are those of the mean ε", "lowest_plasmon_eV": 1.0, "interband_onset_eV": null, "width_of_clear_window_above_plasmon_eV": 0.0, "reflectance_percent": {"450 nm": 52, "550 nm": 56, "633 nm": 52, "650 nm": 51}, "permittivity_at_633_nm": {"ε1": 27, "ε2": 20}, "interband_ε2": {"0.5 eV": 24, "0.75 eV": 7.8, "1 eV": 3.4, "1.25 eV": 2.7, "1.5 eV": 2.8, "2 eV": 22, "3 eV": 20, "5 eV": 12}, "colour_CIELAB": {"L*": 79, "a*": -3, "b*": 2, "C*": 4}, "sunlight_absorbed_by_an_opaque_piece_percent": 52, "daylight_through_a_10_nm_film_percent": 14, "width_of_hyperbolic_range_eV": 0.0, "absorption_of_a_small_sphere_in_water_um2_per_um3": {"400 to 700 nm": 8.6, "700 to 1350 nm": 4.4}, "mean_interband_ε2_from_800_to_2500_nm": 6.2}, "ground_state": {"method": "r²SCAN", "program": "dft", "energy_above_hull_meV_per_atom": 6, "magnetic_order": "none"}, "notes_on_the_results": {"notes": ["The free electrons' plasma energy is 3.74 eV (3.8 across c and 3.6 along c). With the transitions between bands, the lowest plasmon lies at 1.00 eV, where the mean ε₁ rises through zero and ε₂, with the free electrons' part, is 4.7. With such a loss a zero counts only if its width is under a fifth of its energy, and this one's width is 0.19 eV, which depends on the assumed damping. By axis, the lowest plasmons are: none under 8 eV (a zero at 0.99 eV is too damped) across c and 1.03 eV along c.", "Up to 8 eV, the mean ε₂ of the transitions between bands has a local peak of 30 at 2.3 eV. It is already over 1 at 0.3 eV, the lowest energy that is looked at, so no onset is given. It is over 1 at the plasmon, so no clear window, in which it would stay under 1, opens there.", "Between 0.5 and 5 eV, a small sphere of it in water absorbs with its most prominent peak at 0.96 eV, where its cross-section for each volume is 18 μm² per μm³ and ε is −3.6 + 4.4i for the polarisation that absorbs most. By 5 eV that cross-section has risen further, to 44. The sphere's plasmon needs ε₁ near −3.5 and a small ε₂.", "From 3.08 eV to 3.50 eV, ε₁ is negative for one polarisation and positive for another, and that is the widest of several such stretches. But to count as hyperbolic it has to be larger in size than ε₂ in both, and no such range is 0.05 eV wide. Within that stretch it comes nearest at 3.40 eV, where ε is −0.81 + 15i across c and 2.3 + 18i along c."]}, "run_times": {"this_property": ["r²SCAN single point with independent-particle optics (16 atoms, 256 k-points, 128-point k-mesh for the optics, 324 bands, k·p interpolation between the k-points): 7.7 min on 4 vCPUs (Intel Xeon)."]}}